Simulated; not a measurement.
{"molecule": "Hf(OH)4", "what": "The cross section and rate for the ionisation of tetrahydroxohafnium by electrons, with its polarisability, in the gas", "formula": "H4HfO4", "ligands": {"OH": "hydroxo"}, "about": "Each species is calculated as one molecule in vacuum, in its lowest form found. Molecules are chosen to fill series, and some have never been made.", "series": ["The ions of M(OH)4, in the gas", "The ions of Hf(OH)3X, in the gas", "The ions of HfX4, in the gas", "The ions of HfCp₄₋ₙ(OH)ₙ, in the gas", "The ions of HfF₄₋ₙ(OH)ₙ, in the gas", "The ions of HfCl₄₋ₙ(OH)ₙ, in the gas", "The ions of Hf(NMe2)₄₋ₙ(OH)ₙ, in the gas", "The ions of Hf(OH)ₙ, in the gas"], "method": {"structure": "The lowest form found of the neutral, a singlet, from starts that the learned potential OrbMol-v2 proposed. It was relaxed in ωB97X-D3(BJ), in PySCF.", "cross_section": "The binary-encounter-Bethe (BEB) model of Kim and Rudd (Phys. Rev. A 50, 3954), a formula with no fitted constant, on the binding and kinetic energies of Hartree–Fock orbitals from PySCF 2.15.1. Those are in def2-TZVP. The level with the largest share (99%) of the orbital that ωB97X-D3(BJ)'s ion lacks is moved to ωB97M-V's vertical ionisation energy, as is any that lies above that, and the others keep Hartree–Fock's energies, which are often too deep. The rates depend strongly on those levels, so they're rougher than the peak. It's the total over all the ions that a collision gives, but leaves out excitation followed by autoionisation. Orbitals of like energies are listed together. Atoms beyond Ne have that basis uncontracted, and SBKJC core potentials, after Huo and Kim (Chem. Phys. Lett. 319, 576). Ionisation from those cores is left out.", "on_G₀W₀'s_levels": "The same sum, on ωB97X-D3(BJ)'s orbitals in that basis, with their binding energies from PySCF's G₀W₀ (density-fitted, by analytic continuation), and with no level moved. Each estimates a band of the photoelectron spectrum, without spin–orbit coupling, though beyond about 20 eV a real band often breaks up into satellites. Levels that DFT puts deeper than 40 eV only keep DFT's energies, and are marked so. A level's make-up is Löwdin's, in the free atoms' orbitals.", "dipole_and_polarisability": "ωB97M-V without its VV10 term, in PySCF, with all electrons in x2c-TZVPPall and diffuse functions. The polarisability is the electronic part alone, from the dipole in small static fields."}, "checks_against_measurements": ["On 1 measured peak cross section of a transition metal's compound, BEB on Hartree–Fock's levels is off by 0.30 Å² (2.0%), but that is too few to judge. BEB on G₀W₀'s levels is off by 9.7%.", "The rates, and the cross sections away from the peak, aren't checked.", "On 23 measured first photoelectron bands of transition metals' compounds (mostly closed shells), G₀W₀ is off by a mean of 0.25 eV (2.6%) and at most 0.7 eV, which passes the limit of 5% that was set beforehand. Their deeper levels aren't checked.", "On 16 measured polarisabilities (of hydrides, halides, three metallocenes and OsO4), ωB97M-V is off by a mean of 0.31 Å³ (3.6%), which passes the limit of 6% that was set beforehand, as do its trends. It had no case like this one, so this counts as unchecked."], "vertical_ionisation_energy_eV": {"ωB97M-V": 11.08, "PBE0-D3(BJ)": 10.52, "r²SCAN-D4": 10.05, "B2GP-PLYP-D3(BJ)": 11.11, "CCSD(T)": 11.25}, "Hartree–Fock_orbitals_[binding_eV,kinetic_eV,electrons]": [[12.8, 60.1, 4, "moved to the ionisation energy"], [12.9, 60.1, 2], [13.5, 55.8, 6], [14.1, 53.0, 4], [18.1, 54.9, 6], [18.6, 51.7, 2], [34.6, 74.1, 8], [45.3, 43.4, 6], [81.6, 33.1, 2], [558.6, 794.4, 8]], "BEB_cross_section_Å²": {"12 eV": 0.125, "15 eV": 0.933, "20 eV": 3.02, "30 eV": 6.41, "50 eV": 9.6, "70 eV": 10.8, "100 eV": 11.1, "200 eV": 9.5, "500 eV": 5.94, "1000 eV": 3.69}, "its_peak": {"eV": 94, "Å²": 11.1}, "BEB_rate_coefficient_for_Maxwellian_electrons_m³_per_s": {"kT = 2 eV": {"value": 1.3e-16, "with_the_methods'_highest_and_lowest_ionisation_energies": [1.2e-16, 2e-16]}, "kT = 3 eV": {"value": 1.3e-15, "with_the_methods'_highest_and_lowest_ionisation_energies": [1.3e-15, 1.8e-15]}, "kT = 5 eV": {"value": 1.1e-14, "with_the_methods'_highest_and_lowest_ionisation_energies": [1e-14, 1.2e-14]}, "kT = 10 eV": {"value": 6.3e-14, "with_the_methods'_highest_and_lowest_ionisation_energies": [6.2e-14, 6.8e-14]}}, "on_G₀W₀'s_levels": {"G₀W₀_levels_[binding_eV,kinetic_eV,electrons,make-up]": [[11.3, 62.0, 6, "99% O 2p"], [11.9, 56.2, 6, "92% O 2p"], [12.5, 52.8, 4, "80% O 2p"], [16.6, 56.6, 6, "70% O 2p"], [17.1, 52.7, 2, "73% O 2p"], [30.0, 74.8, 8, "73% O 2s"], [41.0, 43.1, 6, "94% Hf 5p", "DFT's"], [73.0, 33.6, 2, "97% Hf 5s", "DFT's"], [522.2, 793.8, 8, "100% O 1s", "DFT's"]], "BEB_cross_section_Å²": {"12 eV": 0.153, "15 eV": 1.6, "20 eV": 4.18, "30 eV": 7.88, "50 eV": 11.4, "70 eV": 12.6, "100 eV": 12.7, "200 eV": 10.8, "500 eV": 6.67, "1000 eV": 4.13}, "its_peak": {"eV": 88, "Å²": 12.8}, "BEB_rate_coefficient_for_Maxwellian_electrons_m³_per_s": {"kT = 2 eV": 2.1e-16, "kT = 3 eV": 2e-15, "kT = 5 eV": 1.4e-14, "kT = 10 eV": 8e-14}, "agreement": "Its first level, at 11.23 eV, is 1% above ωB97M-V's vertical ionisation energy. Its peak is 16% above that on Hartree–Fock's levels, and its rate at kT = 3 eV is 50% above theirs."}, "in_ωB97M-V": {"dipole_moment_D": 0.11, "mean_polarisability_Å³": 8.18}, "atoms_in_ωB97X-D3(BJ)_Å": "Hf 0.000 0.000 0.000; O 0.327 -0.625 -1.806; H 0.516 -1.230 -2.515; O 1.683 0.398 0.876; H 2.410 0.910 1.211; O -1.084 1.606 -0.064; H -1.733 2.230 -0.372; O -0.926 -1.383 0.994; H -1.163 -1.938 1.729", "run_times": ["ωB97X-D3(BJ) relaxations of a neutral species, with its vibrations, and its single points in four functionals and with spin–orbit coupling, and its ions at that structure, its Hartree–Fock orbitals and its dipole in small fields, in PySCF (9 atoms): 505 s on 8 vCPUs (AMD EPYC).", "ωB97X-D3(BJ) single points of a neutral and its cation, with the neutral's Hartree–Fock orbitals and G0W0 levels, in PySCF (9 atoms): 60 s on 4 vCPUs (AMD EPYC)."]}